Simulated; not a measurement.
{"film": "amorphous Zn₂SiO₄", "guest": "Sr", "method": "Plane-wave PAW DFT in our DFT code, at Γ, in fixed periodic cells with one added atom of the guest. Many starts were proposed by a learned potential, and r²SCAN found every structure here, with a cutoff of 330 eV, coarse grids and a held total spin. Energies are single points at those structures, with a free spin and the program's search for lower electronic states, in r²SCAN, r²SCAN+rVV10 and PBEsol at 570 eV, and in HSE06 and DD-PBE0 at 510 eV. (The cutoffs are smooth, and the program's warnings quote their upper ends, 10% higher.) Another method may prefer another site, spin or path than r²SCAN's. DD-PBE0 is PBE0 with 1/ε∞ of exact exchange, here 0.32. A full shell with a wide gap was tested for a magnetic state only in r²SCAN. There is no spin–orbit coupling, and no thermal or zero-point term. A cell's highest filled and lowest empty Kohn–Sham levels are given where they lie at the guest, shifted for its images, which can put them outside the gap.", "cells": "The film is modelled by 5 periodic cells, with no surface, which were chosen from 8 for a low energy and a wide gap. They were quenched from the melt, with springs to keep hot anions from pairing: 5 by the learned potential NEP89, under 1 GPa, at a median of about 8 K/ps. The learned potential PET-MAD-S 1.6 then annealed each briefly and kept whichever of 320 or more local disturbances lowered it, and r²SCAN+rVV10 relaxed it to zero stress. This record uses 2 of them.", "check_against_measurements": "We found no measured energy of solution or charge level to check these against. Ten ions' bonds in silica, two silicate glasses and As₂Se₃ were a mean of 3.7% from those in X-ray absorption, and mostly too long, which missed our mark of 3%. The measured ions have compensating charges nearby, which these lack, and six are in a glass of another composition.", "known_errors": "Cells scatter by a median 0.14 eV, and in 10 trials another seed's first search moved the stablest energy by a mean of 0.15 eV (each about 6% of a typical one), and at worst by 0.65 eV. In cells four times as large, 9 energies at charge +1 moved by a mean of 0.02 eV (about 1%), 16 at +2 by 0.10 eV (2%), and 10 at higher charges by 0.25 eV (5%), and at worst by 0.53 eV. About a tenth of charged sites have a potential that is centred away from the guest, and can be further off. VASP's r²SCAN, at the same structures, differed from 21 energies of solution by a mean of 0.04 eV (1.5%). A search twice as hard found a site over 0.1 eV lower for 16 of 81 charges, and ended that much higher for 3. Real films have rarer and deeper sites, and other defects, than a few small cells do, and their density may differ.", "film_alone": {"atoms_in_a_cell": {"O": 64, "Si": 16, "Zn": 32}, "density_g_per_cm3": 4.56, "r²SCAN_permittivity_at_Γ_as_a_median_of_three_cells": {"static": 9.92, "optical": 3.15}, "gap_at_Γ_eV": {"r²SCAN": 2.85, "r²SCAN+rVV10": 2.79, "PBEsol": 2.27, "HSE06": 4.15, "DD-PBE0": 5.62}}, "definitions": "An energy of solution is that of moving one atom from its own crystal (fcc Sr, relaxed in each semilocal method on a dense mesh), or from the vacuum, to the lowest site found in a cell. Any electrons go to or from the middle of that method's gap. A real contact sets another Fermi level, and each eV higher adds the charge × 1 eV, so a negative energy needn't mean that the metal dissolves. A charge is the whole cell's, and needn't be the guest's oxidation state. Its images are corrected by Kumagai and Oba's scheme. Charges from 0 to +2 were tried. A learned potential relaxed over 100 starts in a cell, in its voids and its bonds, and at each charge r²SCAN relaxed the lowest few and some others. In cell 1 r²SCAN also started from low sites found there for Ca, Ag and Sn. In cell 2 r²SCAN also started from low sites found there for Sn, Ag and Ca. The guest replaces no atom, so a slow reaction with the film could end lower. A charge has values only if r²SCAN leaves no loose electron, hole or spin in the film in at least half of the cells, though the film's own bonds may take up or give a pair of electrons. A level under 0 or over the gap lies in a band. Two of the film's atoms count as bonded up to 0.33 Å over their covalent radii's sum, unless both are Si, Ge, B or P and they share two or more N, O or C neighbours. A bond is listed as broken or made only if their distance also changes by over 0.5 Å, and a metal's contacts with metals, Si or Ge aren't listed.", "stablest_charge_at_mid-gap": {"r²SCAN": "+2", "r²SCAN+rVV10": "+2", "PBEsol": "+2", "HSE06": "+2", "DD-PBE0": "+2"}, "its_mean_energy_of_solution_eV": {"from_its_crystal": {"r²SCAN": -5.82, "r²SCAN+rVV10": -6.14, "PBEsol": -5.76}, "from_the_free_atom": {"r²SCAN": -7.65, "r²SCAN+rVV10": -8.12, "PBEsol": -7.57, "HSE06": -7.55, "DD-PBE0": -7.9}}, "methods_agree_on": {"the_sign_from_its_crystal": true, "the_sign_from_the_free_atom": true}, "by_charge": {"+2": {"mean_from_its_crystal_eV": {"r²SCAN": -5.82, "r²SCAN+rVV10": -6.14, "PBEsol": -5.76}, "mean_from_the_free_atom_eV": {"r²SCAN": -7.65, "r²SCAN+rVV10": -8.12, "PBEsol": -7.57, "HSE06": -7.55, "DD-PBE0": -7.9}, "r²SCAN_lowest_sites": {"cell 1": {"from_its_crystal_eV": -5.8, "charge_correction_in_that_eV": 0.67, "film's_bonds_changed": {"broken": {"Zn–O": 9}, "made": {"Zn–O": 8}}, "neighbours_Å": "O 2.36, O 2.48, O 2.48, O 2.57, O 2.65, O 2.74, O 2.93, O 3.09", "guest's_Bader_charge_e": 1.67, "cell's_moment_μB": 0, "atoms_within_3.6_Å_of_the_guest_xyz": "O 1.33 1.37 -1.40; O -0.20 -1.50 1.97; O -1.21 -0.02 -2.17; O -2.30 0.09 1.15; O 2.37 -1.08 0.51; O 0.58 -2.65 -0.40; O -0.77 1.71 2.25; Si -2.14 1.70 1.38; O -1.86 2.47 -0.03; Si 2.13 -2.17 -0.68; Zn 1.86 -1.41 2.38; Zn -1.25 -0.21 3.14; O 2.21 -1.47 -2.11; Si -1.95 -1.44 -2.48; Zn -2.15 1.90 -2.07"}, "cell 2": {"from_its_crystal_eV": -5.84, "charge_correction_in_that_eV": 0.73, "film's_bonds_changed": {"broken": {"Zn–O": 20}, "made": {"Zn–O": 17}}, "neighbours_Å": "O 2.50, O 2.54, O 2.58, O 2.62, O 2.71, O 3.04, O 3.18", "guest's_Bader_charge_e": 1.71, "cell's_moment_μB": 0, "atoms_within_3.6_Å_of_the_guest_xyz": "O -2.38 0.61 -0.50; O -1.19 -2.09 0.83; O -0.70 0.94 2.30; O 2.27 -1.09 -0.72; O 1.50 -1.49 1.70; O 1.66 2.06 -1.50; Si 2.79 -1.04 0.82; O -1.34 -1.97 -2.11; O -0.78 1.11 -3.20; O 3.23 0.51 1.19; Zn 0.06 2.65 -2.27; Zn -2.28 0.02 2.75; Zn -2.49 0.62 -2.50"}}}}, "charges_with_no_value": {"0": "In r²SCAN an electron lies in the film, away from the guest, in most or all of the cells.", "+1": "In r²SCAN an electron lies in the film, away from the guest, in most or all of the cells."}, "doubts": ["Some of these results are doubtful; see the notes after them."], "notes_on_the_results": {"doubts": ["At charge +2 in cell 2, the film ends 0.21 eV lower in r²SCAN once the guest is taken out again, and that gain isn't counted."]}, "run_times": ["the guest's starting places, by geometry alone, 2 runs: 6 to 15 s each on 4 vCPUs (AMD EPYC 9755).", "relaxations with a learned potential, and not DFT, 12 runs (113 atoms): 5 to 23 s each on one shared H100.", "relaxations at each charge, in r²SCAN at the searches' cutoff, in our DFT code, 2 runs (113 atoms): 49 to 50 s each on one H100.", "relaxations at each charge, in r²SCAN at the searches' cutoff, in our DFT code, 5 runs (113 atoms): 39 to 303 s each on 4 vCPUs (AMD EPYC 9755).", "relaxations of the film with the guest taken out, in r²SCAN at the searches' cutoff, in our DFT code, 6 runs (112 atoms): 123 to 434 s each on 4 vCPUs (AMD EPYC 9755).", "single points in r²SCAN, with the search for lower states, in our DFT code, 6 runs (112 atoms): 101 to 175 s each on 8 vCPUs (AMD EPYC 9755).", "single points in r²SCAN, then r²SCAN+rVV10, then PBEsol, with the search for lower states, in our DFT code, 6 runs (112 to 113 atoms): 65 to 119 s each on 8 vCPUs (AMD EPYC, AMD EPYC 9755).", "single points in HSE06, then DD-PBE0, with the search for lower states, in our DFT code, 2 runs (112 atoms): 13 to 15 s each on one H200.", "single points in HSE06, then DD-PBE0, with the search for lower states, in our DFT code, 4 runs (113 atoms): 17 to 20 s each on one H100.", "the free atom in r²SCAN, in our DFT code (1 atoms): 42 s on 8 vCPUs (AMD EPYC).", "the free atom in r²SCAN+rVV10, in our DFT code (1 atoms): 44 s on 8 vCPUs (AMD EPYC).", "the free atom in PBEsol, in our DFT code (1 atoms): 8 s on 8 vCPUs (AMD EPYC).", "the free atom in HSE06, in our DFT code (1 atoms): 36 s on 8 vCPUs (AMD EPYC).", "the free atom in DD-PBE0, in our DFT code (1 atoms): 75 s on 8 vCPUs (AMD EPYC 9755).", "the guest's own crystal, relaxed in r²SCAN, in our DFT code (1 atoms): 41 s on 8 vCPUs (AMD EPYC).", "the guest's own crystal, relaxed in r²SCAN+rVV10, in our DFT code (1 atoms): 44 s on 8 vCPUs (AMD EPYC).", "the guest's own crystal, relaxed in PBEsol, in our DFT code (1 atoms): 12 s on 8 vCPUs (AMD EPYC)."]}